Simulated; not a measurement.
{"formula": "Y2GaSi2", "space_group": "C2/m", "property": "orbital make-up of the electronic states", "method": {"name": "r²SCAN, with Löwdin's projections of the states", "program": "our DFT code", "known_error": "In our tests on 61 crystals, our DFT code and VASP agreed within 0.05 eV on a centre and 1 point on a share nine times in ten, but another choice of orbitals often changes a share by 10 to 60% of itself, and typically moves a centre by 0.1 eV, or by 0.3 for an early metal's d and 0.7 for a metal's p."}, "notes": ["Our DFT code projects the states on free atoms' orbitals, made orthogonal by Löwdin's method, and our own script averages over energy, so counts and shares are approximate.", "A shell's centre is the mean energy of the middle 80% of its filled states, over all its element's atoms, and its marks are the means around their 10% and 90% points. Its count includes its share of the bonds, so a formally empty shell has one too.", "Energies are from the Fermi level, and states are counted down to −17 eV. A shell may have gaps between its marks, so its centre is a mean and needn't be a level. Weight in a distant band can pull a mark far out, and the centre too.", "Densities of states are of both spins, and are converged to about 5%, except beside narrow peaks and in dips. Those at the Fermi level are averaged over about 0.1 eV, so beside a steep edge they take in its tail.", "The rest of the states lies in shells that aren't named, such as most elements' outer s, or in no orbital, as between the atoms. Most metals' empty p shells aren't projected on, so their neighbours' counts and shares take in part of that weight.", "The d shell of Y is wide enough to take in part of the neighbours' states, so its weight in the filled states and at the Fermi level can be too high."], "structure": {"cell": {"a": 10.669, "b": 4.145, "c": 10.438, "beta": 116.76}, "sites": [["Y", "4i", 0.1034, 0, 0.4064], ["Y", "4i", 0.2943, 0, 0.8523], ["Ga", "4i", 0.4381, 0, 0.1924], ["Si", "4i", 0.0344, 0, 0.9101], ["Si", "4i", 0.3777, 0, 0.3911]], "relaxed_in": "r²SCAN", "starting_structure": "a calculated one from the Alexandria database"}, "values": {"filled_shells": {"Y 4d": {"electrons_per_atom": 2.2, "centre_eV": -2.3, "lower_mark_eV": -7.4, "upper_mark_eV": -0.4}, "Ga 4s": {"electrons_per_atom": 1.0, "centre_eV": -7.92, "lower_mark_eV": -10.7, "upper_mark_eV": -3.5}, "Ga 4p": {"electrons_per_atom": 2.4, "centre_eV": -3.7, "lower_mark_eV": -8.8, "upper_mark_eV": -1.0}, "Si 3p": {"electrons_per_atom": 2.9, "centre_eV": -3.39, "lower_mark_eV": -7.3, "upper_mark_eV": -1.3}}, "states_at_the_fermi_level_per_eV_per_atom": 0.37, "mean_states_per_eV_per_atom_in_ranges_from_the_fermi_level": {"−1.5 to 0 eV": 0.46, "−0.3 to 0 eV": 0.31, "0 to 0.3 eV": 0.38, "0 to 1.5 eV": 0.41}, "shares_at_the_fermi_level_percent": {"Y 4d": 68, "Si 3p": 16, "Ga 4p": 7, "Ga 4s": 2, "the rest": 8}, "states_at_the_fermi_level_per_eV_per_atom_of_its_element": {"Y 4d": 0.63, "Ga 4s": 0.028, "Ga 4p": 0.12, "Si 3p": 0.15}}, "ground_state": {"method": "r²SCAN", "program": "our DFT code", "energy_above_hull_meV_per_atom": 47, "magnetic_order": "none"}, "notes_on_the_results": {"notes": ["Within 1.5 eV of the Fermi level the density of states, per eV and atom and averaged over about 0.1 eV, is highest (0.57) at +1.15 eV. Within 1.5 eV of the Fermi level it is lowest (0.29) at +0.40 eV."]}, "run_times": {"this_property": ["Our DFT code, r²SCAN single point with density of states (10 atoms, 10×10×10 k-mesh, 18×18×18 k-mesh for the density of states): 49 s on 16 vCPUs (AMD EPYC)."]}}